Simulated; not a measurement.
{"formula": "Mo3Ir5", "space_group": "Amm2", "property": "orbital make-up of the electronic states", "method": {"name": "r²SCAN, with Löwdin's projections of the states", "program": "our DFT code", "known_error": "In our tests on 61 crystals, our DFT code and VASP agreed within 0.05 eV on a centre and 1 point on a share nine times in ten, but another choice of orbitals often changes a share by 10 to 60% of itself, and typically moves a centre by 0.1 eV, or by 0.3 for an early metal's d and 0.7 for a metal's p."}, "notes": ["Our DFT code projects the states on free atoms' orbitals, made orthogonal by Löwdin's method, and our own script averages over energy, so counts and shares are approximate.", "A shell's centre is the mean energy of the middle 80% of its filled states, over all its element's atoms, and its marks are the means around their 10% and 90% points. Its count includes its share of the bonds, so a formally empty shell has one too.", "Energies are from the Fermi level, and states are counted down to −12 eV, or −17 for Mo 4d. A shell may have gaps between its marks, so its centre is a mean and needn't be a level. Weight in a distant band can pull a mark far out, and the centre too.", "Densities of states are of both spins, and are converged to about 5%, except beside narrow peaks and in dips. Those at the Fermi level are averaged over about 0.1 eV, so beside a steep edge they take in its tail.", "The rest of the states lies in shells that aren't named, such as most elements' outer s, or in no orbital, as between the atoms. Most metals' empty p shells aren't projected on, so their neighbours' counts and shares take in part of that weight.", "These states are calculated without spin–orbit coupling, which would split Ir 5d."], "structure": {"cell": {"a": 4.4, "b": 5.498, "c": 9.62}, "sites": [["Mo", "2a", 0, 0, 0], ["Mo", "2a", 0, 0, 0.4964], ["Mo", "2b", 0.5, 0, 0.6659], ["Ir", "2b", 0.5, 0, 0.1656], ["Ir", "4d", 0, 0.2468, 0.2449], ["Ir", "4e", 0.5, 0.2475, 0.914]], "relaxed_in": "r²SCAN", "starting_structure": "a calculated one, made by putting other elements into a structure from the Materials Project or the Crystallography Open Database and relaxing it with the learned potential PET-OMat"}, "values": {"filled_shells": {"Mo 4d": {"electrons_per_atom": 5.2, "centre_eV": -3.14, "lower_mark_eV": -6.3, "upper_mark_eV": -0.7}, "Ir 5d": {"electrons_per_atom": 7.8, "centre_eV": -3.86, "lower_mark_eV": -6.4, "upper_mark_eV": -1.3}}, "states_at_the_fermi_level_per_eV_per_atom": 0.62, "mean_states_per_eV_per_atom_in_ranges_from_the_fermi_level": {"−1.5 to 0 eV": 0.81, "−0.3 to 0 eV": 0.52, "0 to 0.3 eV": 0.62, "0 to 1.5 eV": 0.78}, "shares_at_the_fermi_level_percent": {"Ir 5d": 47, "Mo 4d": 44, "the rest": 9}, "states_at_the_fermi_level_per_eV_per_atom_of_its_element": {"Mo 4d": 0.72, "Ir 5d": 0.46}}, "ground_state": {"method": "r²SCAN", "program": "our DFT code", "energy_above_hull_meV_per_atom": 3, "magnetic_order": "none"}, "notes_on_the_results": {"notes": ["Within 1.5 eV of the Fermi level the density of states, per eV and atom and averaged over about 0.1 eV, is highest (1.17) at −1.30 eV. Within 1.5 eV of the Fermi level it is lowest (0.49) at −0.20 eV."]}, "run_times": {"this_property": ["Our DFT code, r²SCAN single point with density of states (8 atoms, 8×8×8 k-mesh, 2,940-point k-mesh for the density of states): 40 s on 16 vCPUs (AMD EPYC)."]}}